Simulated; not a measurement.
{"formula": "Co3Ir", "space_group": "Imm2", "property": "Bader charges", "method": {"name": "r²SCAN, with Bader's analysis of the density", "program": "our DFT code", "known_error": "In our tests on over 100 crystals, our DFT code's and VASP's mean charges of an element differed by 0.01 e in the median, and by about 0.3 e at most, in perchlorates, where our DFT code's match a calculation with all the electrons."}, "notes": ["A Bader charge is not an oxidation state: in a salt it's usually smaller, and in an alloy it also counts how the atoms share the space.", "Our own script averages the atoms' charges, and gives any maximum of the density on a bond between two like atoms of a non-metal or metalloid to those atoms.", "Electrons between the atoms, as in an electride, count as an atom's unless the density has a maximum there.", "The values leave out spin–orbit coupling.", "The remaining notes are on the crystal's structure and ground state.", "r²SCAN puts the magnetic metals Cr, Fe and Co too low in energy beside many of their compounds, so one that has been made can seem unstable, most of all where that element is among its competing phases.", "r²SCAN can give a metal moments that are too large, or that the real one lacks, and can choose the wrong order."], "caution": "The crystal's structure or ground state is in some doubt; see the notes after the results.", "values": {"mean_charges_e": {"Co": 0.22, "Ir": -0.66}, "mean_basin_volumes_Å3": {"Co": 10.4, "Ir": 16.0}}, "structure": {"cell": {"a": 2.616, "b": 8.205, "c": 4.392}, "sites": [["Co", "2a", 0, 0, 0], ["Co", "4d", 0, 0.2555, 0.3465], ["Ir", "2b", 0, 0.5, 0.9954]], "relaxed_in": "r²SCAN", "starting_structure": "a calculated one from the Alexandria database"}, "ground_state": {"method": "r²SCAN", "program": "our DFT code", "energy_above_hull_meV_per_atom": 23, "magnetic_order": "ferromagnetic"}, "notes_on_the_results": {"notes": ["The remaining notes are on the crystal's structure and ground state.", "Another structure of this formula, one built by analogy with a form of Mn₃Ir, in space group P6_3/mmc, lies 7 meV per atom below the crystal."]}, "run_times": {"this_property": ["Our DFT code, r²SCAN single point with Bader charges (4 atoms, 5,184 k-points, spin-polarised): 79 s on 16 vCPUs (AMD EPYC)."]}}